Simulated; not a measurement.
{"formula": "CdGa4As4Se", "space_group": "R3m", "property": "point defect", "of": {"defect": "interstitial H"}, "method": {"name": "r²SCAN supercell at one k-point, searched from several starting structures in PBEsol, corrected for its size, and set against HSE06's band edges", "program": "VASP 6.6.1, with our DFT code for the band edges and the permittivity, and pydefect 0.10.1 for the correction", "known_error": "Hydrogen's levels were 0.07 eV from measured ones on average in eight semiconductors; formation energies were 0.5 eV off for Schottky and Frenkel pairs, nearly all in halides, and a like calculation of neutral oxygen vacancies was 0.8 eV off."}, "notes": ["Charges from +1 to −1 were calculated, in a supercell of 70 atoms whose images lie 10.7 Å apart. There, at one mean-value k-point, away from Γ, VASP relaxed twelve defect structures with PBEsol, and then, with r²SCAN, the best at each charge that the defect held. A relaxation stops, often at its first step in the second functional, once it is predicted to gain under 4 meV more in the first or 8 meV in the second, and that gain is counted. One that runs out of steps may have up to 50 meV left. The size correction (after Kumagai and Oba) uses a static permittivity of 13.3 to 13.4 by axis.", "H₂ is taken as no richer than at 1000 K and 1 bar, and all else is at 0 K.", "Only its likeliest places were calculated, so a lower one may have been missed. Only the nearest neighbours are listed, so longer bonds may be left out."], "values": {"host_band_gap_eV": 1.11, "stable_charges": [1, -1], "transition_levels": [{"charges": "+1/-1", "above_valence_band_eV": 0.86, "below_conduction_band_eV": 0.25}], "formation_energy_with_fermi_level_at_valence_band_top_eV": {"+1": 1.12, "-1": 2.84}, "formation_energy_with_fermi_level_in_mid_gap_eV": 1.68, "growth_for_these_energies": {"favours_the_defect": "most", "chemical_potentials_from_elements_at_0_K_eV": {"H": -0.71}, "in_equilibrium_with": ["H₂ gas at 1000 K and 1 bar"]}}, "structure": {"cell": {"a": 4.042, "c": 50.452}, "sites": [["Cd", "3a", 0, 0, 0], ["Ga", "3a", 0, 0, 0.1964], ["Ga", "3a", 0, 0, 0.4004], ["Ga", "3a", 0, 0, 0.5941], ["Ga", "3a", 0, 0, 0.7984], ["As", "3a", 0, 0, 0.0513], ["As", "3a", 0, 0, 0.2453], ["As", "3a", 0, 0, 0.4493], ["As", "3a", 0, 0, 0.8473], ["Se", "3a", 0, 0, 0.6422]], "relaxed_in": "r²SCAN", "starting_structure": "a calculated one from the Materials Project"}, "ground_state": {"method": "r²SCAN", "program": "our DFT code", "energy_above_hull_meV_per_atom": 24, "magnetic_order": "none"}, "notes_on_the_results": {"notes": ["Aligned by the mean electrostatic potential, HSE06's valence-band top lies 0.16 eV below r²SCAN's, and its conduction-band bottom 0.22 eV above r²SCAN's, whose gap is 0.73 eV with the supercell's settings. Unless it is said below, a deep level stays put while those edges move, so its depth changes by that edge's shift.", "The level (+1/−1) takes more than one electron at once (negative U), and there the charge 0 lies 0.25 eV higher by a hydrogen-like estimate.", "At a charge of +1, it has 1 As at 1.52 Å. At a charge of −1, it has 1 Ga at 1.61 Å, and one Ga atom has moved 0.7 Å towards it.", "The remaining notes are on the crystal's structure and ground state.", "At its size, the gap in r²SCAN is typically 20 to 40% too narrow, by our tests, and can be under half the real one."]}, "run_times": {"this_property": ["Our DFT code, r²SCAN single point (10 atoms, 49 k-points): 10 s on 4 vCPUs (AMD EPYC).", "Our DFT code, HSE06 single point with band energies (10 atoms, 100 k-points, bands at 1 k-point): 60 min on 16 vCPUs (AMD EPYC).", "Our DFT code, r²SCAN single point with band energies (10 atoms, 100 k-points, bands at 4 k-points): 12 s on 4 vCPUs (AMD EPYC).", "Our DFT code, r²SCAN DFPT Γ-point phonons, permittivity and Born charges with their ground state (10 atoms, 196 k-points, further k-points of its own for the field's response): 2.5 min on 16 vCPUs (AMD EPYC).", "pydefect, finite-size charge corrections, 16 runs: 2 to 3 s each on 4 vCPUs (AMD EPYC), summing to 38 s.", "Its runs, timed or not, include those on the perfect crystal, and any on an element, but not those behind its hull of competing phases."]}}